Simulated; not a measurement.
{"formula": "Ga7AlAs8", "space_group": "F-43m", "property": "a dopant's or impurity's charge states, levels and formation energy", "of": {"defect": "W on Ga's site", "site": ["Ga", "4a", 0, 0, 0]}, "series": ["Guests on Ga's site in Ga7AlAs8 (F-43m)", "W on Ga's site in different crystals"], "results": {"r²SCAN": {"method": {"name": "r²SCAN supercell at one k-point, searched from several starting structures in PBEsol, corrected for its size, and set against HSE06's band edges, with the energies of the states that are stable or nearly so from a larger supercell of 128 atoms at four k-points", "program": "VASP 6.6.1 for the supercells and the alignment of the band edges, and our DFT code for the host's permittivities, gap in HSE06 and competing phases, with our own scripts for the search, the relaxations and the size correction", "known_error": "As it's run here, against 33 measured levels of 4d and 5d metals on a site (21 in Si or Ge), this method was 0.18 eV off on average, or 14% of the gap (35% at worst), and mostly too high, where guessing mid-gap is 26% off. Any that it didn't find in the gap (5) count as at its edge. That passed our mark. The tests of the method as it's run here weren't blind: the calculation, and our rules for which values count, were refined after results on those cases had been seen, though nothing was fitted to them. Formation energies were checked only for 8 interstitial 3d metals in Si, and were 0.43 eV (16%) from measured ones on average, and mostly too low.", "formation_energies": "They are VASP's, all lowered by 0.06 eV, which is our DFT code's difference from it on single points at a charge of +1, each with its own elements. That is because VASP's PAW files here are lighter."}, "values": {"host_band_gap_in_HSE06_eV": 1.48, "stable_charges": [1, 0, -1], "transition_levels": [{"charges": "+1/0", "below_conduction_band_eV": 0.54}, {"charges": "0/-1", "above_valence_band_eV": 1.3, "below_conduction_band_eV": 0.19}], "formation_energy_with_fermi_level_at_valence_band_top_eV": {"+2": 2.11, "+1": 1.87, "0": 2.82, "-1": 4.12, "-2": 6.18}, "formation_energy_with_fermi_level_in_mid_gap_eV": 2.62, "growth_for_these_energies": {"favours_the_defect": "most", "chemical_potentials_from_elements_at_0_K_eV": {"W": 0.0, "Ga": -0.75}, "in_equilibrium_with": ["elemental W", "solid W₂As₃ from the Materials Project", "solid GaAs from the Materials Project"]}, "unpaired_electrons": {"+1": 2, "0": null, "-1": 0}, "capture_of_a_carrier": {"check_of_the_relaxation_energy": {"method": "r²SCAN in VASP, on its own structures, corrected for each cell's size", "in_the_first_supercell_at_one_k_point_eV": 0.05, "in_128_atoms_with_four_k_points_eV": 0.09}, "charge_before": 0, "captures": "hole", "relaxation_energy_eV": 0.05, "mean_phonon_energy_meV": null, "huang_rhys_factor": null, "classical_barrier_to_nonradiative_capture_eV": null, "emission_peak_if_radiative_eV": 0.89, "emission_width_at_300_K_eV": 0.12}}, "bader_charges": {"method": "Bader's partition of r²SCAN's density in our DFT code, on VASP's structures and spins, in units of e. They are usually much smaller than formal charges.", "by_the_cell's_charge": {"+1": {"guest": 0.98, "atom_that_it_replaces": 0.77, "nearest_neighbours": [{"element": "As", "count": 4, "mean_charge": -0.76, "in_the_perfect_crystal": -0.77}]}, "0": {"guest": 0.87, "atom_that_it_replaces": 0.77, "nearest_neighbours": [{"element": "As", "count": 4, "mean_charge": -0.77, "in_the_perfect_crystal": -0.77}]}, "−1": {"guest": 0.76, "atom_that_it_replaces": 0.77, "nearest_neighbours": [{"element": "As", "count": 4, "mean_charge": -0.76, "in_the_perfect_crystal": -0.77}]}}}, "second_code": {"method": "Our DFT code repeated the stable states in r²SCAN as single points on VASP's structures and spins, with its own PAW files and its own energies of the elements. It then searched each for a lower electronic state, with the spin free and the atoms held. The structures, the band edges, any change in a larger supercell and any hydrogen-like estimate are taken from the first calculation, so those aren't checked.", "levels_above_valence_band": {"(+1/0)": {"dft_eV": 0.97, "difference_as_percent_of_the_gap": 1.4}, "(0/−1)": {"VASP_eV": 1.3, "dft_eV": 1.32, "difference_as_percent_of_the_gap": 1.5}}, "formation_energy_from_the_elements_in_mid_gap": {"VASP_eV": 3.42, "dft_eV": 3.36, "difference_as_percent": -1.8}, "search_by_charge": {"+1": "It found no state more than 0.05 eV lower.", "0": "It found no state more than 0.05 eV lower.", "−1": "It found no state more than 0.05 eV lower."}}, "g0w0": {"method": "Our DFT code ran G₀W₀ from r²SCAN, without spin–orbit coupling, on the host's own cell, with a k-mesh of 2×2×2, and on the defect's closed shells, with the supercell's 64 sites and one k-point. A closed shell's quasiparticle gives the level with the atoms held, and our own code corrects that for the cell's size, taking its charge as a point. VASP's energy of the relaxation that follows is added where an electron leaves, and subtracted where one arrives. A level that takes several electrons at once is the mean of its steps. These levels weren't converged in the cell's size or checked against measurements, and a d or f level can depend strongly on the functional from which G₀W₀ starts.", "host's_gap_eV": 1.55, "levels": {"(0/−1)": {"r²SCAN's_level_as_percent_of_HSE06's_gap": 87, "G₀W₀'s_level_above_its_valence_band_eV": 1.42, "as_percent_of_its_gap": 92, "steps": [{"from_charge": -1, "to_charge": 0, "G₀W₀'s_level_with_the_atoms_held_eV": 1.36, "r²SCAN's_relaxation_energy_eV": 0.05, "change_in_a_larger_supercell_eV": 0.01}]}}}}, "HSE06": {"method": {"name": "HSE06 supercell at one k-point, with the atoms relaxed from where r²SCAN left them after a search in PBEsol, and corrected for its size, with r²SCAN's changes of energy in a larger supercell of 128 atoms at four k-points", "program": "Our DFT code, after the semilocal runs in VASP 6.6.1, with our own scripts for the search, the relaxations and the size correction", "known_error": "As it's run here, against 33 measured levels of 4d and 5d metals on a site (21 in Si or Ge), this method was 0.12 eV off on average, or 10% of the gap (32% at worst), and mostly too high, where guessing mid-gap is 26% off. Any that it didn't find in the gap (6) count as at its edge. That passed our mark. The tests of the method as it's run here weren't blind: the calculation, and our rules for which values count, were refined after results on those cases had been seen, though nothing was fitted to them."}, "values": {"host_band_gap_eV": 1.48, "stable_charges": [1, 0, -1], "transition_levels": [{"charges": "+1/0", "above_valence_band_eV": 0.96, "below_conduction_band_eV": 0.52}, {"charges": "0/-1", "above_valence_band_eV": 1.39, "below_conduction_band_eV": 0.09}], "capture_of_a_carrier": {"check_of_the_relaxation_energy": {"method": "r²SCAN in VASP, on its own structures, corrected for each cell's size", "in_the_first_supercell_at_one_k_point_eV": 0.05, "in_128_atoms_with_four_k_points_eV": 0.09}, "charge_before": 0, "captures": "hole", "zero_phonon_line_eV": 0.96, "relaxation_energy_eV": 0.07, "mean_phonon_energy_meV": null, "huang_rhys_factor": null, "classical_barrier_to_nonradiative_capture_eV": null, "emission_peak_if_radiative_eV": 0.89, "emission_width_at_300_K_eV": 0.14}}}, "DD-RSH-CAM": {"method": {"name": "DD-RSH-CAM supercell at one k-point, with the atoms relaxed from where r²SCAN left them after a search in PBEsol, and corrected for its size, with r²SCAN's changes of energy in a larger supercell of 128 atoms at four k-points", "program": "Our DFT code, after the semilocal runs in VASP 6.6.1, with our own scripts for the search, the relaxations and the size correction", "known_error": "As it's run here, against 31 measured levels of 4d and 5d metals on a site (21 in Si or Ge), this method was 0.17 eV off on average, or 13% of the gap (32% at worst), and mostly too high, where guessing mid-gap is 25% off. Any that it didn't find in the gap (6) count as at its edge. That passed our mark. It gave no value for 2 more. The tests of the method as it's run here weren't blind: the calculation, and our rules for which values count, were refined after results on those cases had been seen, though nothing was fitted to them."}, "values": {"host_band_gap_eV": 1.71, "stable_charges": [1, 0, -1], "transition_levels": [{"charges": "+1/0", "above_valence_band_eV": 1.04, "below_conduction_band_eV": 0.67}, {"charges": "0/-1", "above_valence_band_eV": 1.42, "below_conduction_band_eV": 0.29}], "capture_of_a_carrier": {"check_of_the_relaxation_energy": {"method": "r²SCAN in VASP, on its own structures, corrected for each cell's size", "in_the_first_supercell_at_one_k_point_eV": 0.05, "in_128_atoms_with_four_k_points_eV": 0.09}, "charge_before": 0, "captures": "hole", "zero_phonon_line_eV": 1.04, "relaxation_energy_eV": 0.09, "mean_phonon_energy_meV": null, "huang_rhys_factor": null, "classical_barrier_to_nonradiative_capture_eV": null, "emission_peak_if_radiative_eV": 0.95, "emission_width_at_300_K_eV": 0.16}}}}, "formation_energy_from_the_elements_in_mid_gap": {"about": "The guest comes from its element at 0 K, and any atom that it replaces returns to its own, so no compound limits their chemical potentials. The Fermi level is in the middle of HSE06's gap, and each method has its own lowest charge there. The elements have r²SCAN's structures and magnetic orders in each method, but for weak moments and moves worth under 0.05 eV, and any change that r²SCAN found in a larger supercell is added in each. Unless it's noted otherwise, the r²SCAN and rev-vdW-DF2 values are VASP's, shifted by our DFT code's difference from it on single points in r²SCAN. The HSE06 value comes from the same code and supercells as its levels, with no dispersion forces. The rev-vdW-DF2 value comes from single points in VASP on r²SCAN's structures and spins, at each charge within 0.5 eV of the lowest in r²SCAN. HSE06's and rev-vdW-DF2's formation energies haven't been checked against measurements. HSE06's value rests on elemental W, and a hybrid is poorly suited to a metal with partly filled d bands.", "r²SCAN": {"program": "VASP, shifted towards our DFT code", "charge": 1, "energy_eV": 3.36}, "HSE06": {"program": "our DFT code", "charge": 1, "energy_eV": 3.56, "by_charge_with_fermi_level_at_valence_band_top_eV": {"+1": 2.81, "0": 3.78, "−1": 5.17}}, "rev-vdW-DF2": {"program": "VASP, shifted towards our DFT code", "charge": 1, "energy_eV": 3.5}, "agreement": {"on_the_sign": "they agree", "spread_eV": 0.2, "spread_as_percent_of_the_mean_size": 6}}, "explaining_quantities": {"about": "These are for the first supercell, and the charges that came out stable, except those whose energy is only an estimate. Each functional relaxes from the last one's structure, and stops once it's predicted to gain under 8 meV more (16 in r²SCAN, after its first step), so distances may be a few hundredths of an Å off its own minimum, or still the last one's. One k-point can split bonds that should be equal, by as much as 6% for a soft centre in a narrow gap, and so a splitting of that size doesn't show a real distortion. A guest's move off its site may be false too. Orbitals are Kohn–Sham ones at the supercell's one k-point, which misses the band edges, and count from that functional's own valence-band top with no correction for the cell's charge, so they aren't transition levels. The nearest atoms needn't all be bonded.", "host_band_edges_on_r²SCAN's_structure_with_the_mean_potentials_aligned": {"r²SCAN": {"valence_band_top_eV": 0.0, "conduction_band_bottom_eV": 1.06}, "HSE06": {"valence_band_top_eV": -0.17, "conduction_band_bottom_eV": 1.31}}, "host_static_permittivity_in_r²SCAN_principal_values": [13.1, 13.1, 13.1], "r²SCAN": {"moments_and_shares": "within VASP's atomic spheres", "nearest_atoms_of_the_replaced_atom_Å": {"As": [2.45, 2.46, 2.46, 2.46]}, "by_charge": {"+1": {"nearest_atoms_Å": {"As": [2.46, 2.47, 2.46, 2.47]}, "guest_off_its_site_Å": 0.04, "largest_move_of_a_host_atom_Å": 0.05, "the_cell's_moment_μB": 2, "moment_on_the_guest_μB": 1.56, "highest_filled_orbital": {"eV": -0.21, "percent_on_the_guest": 32}, "lowest_empty_orbital": {"eV": 1.03, "percent_on_the_guest": 49}}, "0": {"is_settled": false, "nearest_atoms_Å": {"As": [2.44, 2.45, 2.45, 2.46]}, "guest_off_its_site_Å": 0.03, "largest_move_of_a_host_atom_Å": 0.03, "the_cell's_moment_μB": 1, "moment_on_the_guest_μB": 0.79, "highest_filled_orbital": {"eV": 0.8, "percent_on_the_guest": 67}, "lowest_empty_orbital": {"eV": 1.17, "percent_on_the_guest": 65}}, "-1": {"nearest_atoms_Å": {"As": [2.42, 2.42, 2.42, 2.45]}, "guest_off_its_site_Å": 0.0, "largest_move_of_a_host_atom_Å": 0.04, "the_cell's_moment_μB": 0, "highest_filled_orbital": {"eV": 0.91, "percent_on_the_guest": 66}, "lowest_empty_orbital": {"eV": 1.5, "percent_on_the_guest": 23}}}}, "HSE06": {"moments_and_shares": "Hirshfeld's and Voronoi's, in our DFT code", "nearest_atoms_of_the_replaced_atom_Å": {"As": [2.45, 2.46, 2.46, 2.46]}, "by_charge": {"+1": {"no_atom_moved_in_this_functional": true, "nearest_atoms_Å": {"As": [2.46, 2.47, 2.46, 2.47]}, "guest_off_its_site_Å": 0.04, "largest_move_of_a_host_atom_Å": 0.05, "the_cell's_moment_μB": 2, "moment_on_the_guest_μB": 1.56, "highest_filled_orbital": {"eV": -0.29, "percent_on_the_guest": 14}, "lowest_empty_orbital": {"eV": 1.38, "percent_on_the_guest": 35}}, "0": {"nearest_atoms_Å": {"As": [2.44, 2.44, 2.45, 2.46]}, "guest_off_its_site_Å": 0.02, "largest_move_of_a_host_atom_Å": 0.03, "the_cell's_moment_μB": 1, "moment_on_the_guest_μB": 0.77, "highest_filled_orbital": {"eV": 0.67, "percent_on_the_guest": 50}, "lowest_empty_orbital": {"eV": 1.67, "percent_on_the_guest": 42}}, "-1": {"nearest_atoms_Å": {"As": [2.42, 2.42, 2.42, 2.44]}, "guest_off_its_site_Å": 0.04, "largest_move_of_a_host_atom_Å": 0.06, "the_cell's_moment_μB": 0, "highest_filled_orbital": {"eV": 0.85, "percent_on_the_guest": 48}, "lowest_empty_orbital": {"eV": 1.88, "percent_on_the_guest": 16}}}}, "DD-RSH-CAM": {"moments_and_shares": "Hirshfeld's and Voronoi's, in our DFT code", "nearest_atoms_of_the_replaced_atom_Å": {"As": [2.46, 2.46, 2.46, 2.46]}, "by_charge": {"+1": {"nearest_atoms_Å": {"As": [2.45, 2.45, 2.45, 2.45]}, "guest_off_its_site_Å": 0.05, "largest_move_of_a_host_atom_Å": 0.05, "the_cell's_moment_μB": 2, "moment_on_the_guest_μB": 1.58, "highest_filled_orbital": {"eV": -0.3, "percent_on_the_guest": 10}, "lowest_empty_orbital": {"eV": 1.44, "percent_on_the_guest": 34}}, "0": {"nearest_atoms_Å": {"As": [2.43, 2.44, 2.44, 2.44]}, "guest_off_its_site_Å": 0.01, "largest_move_of_a_host_atom_Å": 0.04, "the_cell's_moment_μB": 1, "moment_on_the_guest_μB": 0.79, "highest_filled_orbital": {"eV": 0.68, "percent_on_the_guest": 49}, "lowest_empty_orbital": {"eV": 1.71, "percent_on_the_guest": 41}}, "-1": {"nearest_atoms_Å": {"As": [2.41, 2.41, 2.41, 2.44]}, "guest_off_its_site_Å": 0.02, "largest_move_of_a_host_atom_Å": 0.05, "the_cell's_moment_μB": 0, "highest_filled_orbital": {"eV": 0.83, "percent_on_the_guest": 48}, "lowest_empty_orbital": {"eV": 2.01, "percent_on_the_guest": 17}}}}}, "structure": {"host": {"relaxed_in": "r²SCAN", "relaxed_by": "our DFT code", "cell": {"a": 11.34}, "sites": [["Ga", "4a", 0, 0, 0], ["Ga", "24g", 0.0002, 0.25, 0.25], ["Al", "4b", 0.5, 0.5, 0.5], ["As", "16e", 0.3751, 0.3751, 0.3751], ["As", "16e", 0.875, 0.875, 0.875]], "starting_structure": "an ordered model of a disordered alloy, made by putting other elements into a structure from the Materials Project or the Crystallography Open Database and relaxing it with the learned potential PET-OMat"}, "defect_in_r²SCAN": {"supercell_vectors_Å": [[0.0, 11.34, 0.0], [-11.34, 0.0, 0.0], [0.0, 0.0, 11.34]], "the_16_nearest_atoms_from_the_guest_by_charge_Å": {"+1": [["As", -1.4, -1.4, -1.46], ["As", -1.4, 1.46, 1.4], ["As", 1.42, 1.42, -1.42], ["As", 1.46, -1.4, 1.4], ["Ga", -2.83, -2.83, 0.0], ["Ga", -2.83, 0.01, 2.83], ["Ga", 0.01, -2.83, 2.83], ["Ga", 0.06, -2.83, -2.88], ["Ga", -2.83, 0.06, -2.88], ["Ga", -2.83, 2.88, -0.06], ["Ga", 2.88, -2.83, -0.06], ["Ga", 0.06, 2.88, 2.83], ["Ga", 2.88, 0.06, 2.83], ["Ga", 2.88, 0.0, -2.88], ["Ga", 0.0, 2.88, -2.88], ["Ga", 2.88, 2.88, 0.0]], "0, not settled": [["As", -1.41, -1.41, -1.42], ["As", -1.37, 1.44, 1.43], ["As", 1.44, -1.38, 1.42], ["As", 1.43, 1.43, -1.4], ["Ga", -2.83, -2.83, 0.01], ["Ga", -2.83, 0.04, -2.84], ["Ga", -2.82, 0.01, 2.85], ["Ga", 0.05, -2.83, -2.84], ["Ga", 0.01, -2.82, 2.85], ["Ga", -2.82, 2.86, 0.01], ["Ga", 2.86, -2.82, 0.01], ["Ga", 0.01, 2.87, -2.84], ["Ga", 2.88, 0.01, -2.84], ["Ga", 0.05, 2.87, 2.85], ["Ga", 2.87, 0.04, 2.85], ["Ga", 2.87, 2.87, 0.01]], "-1": [["As", -1.4, 1.39, 1.4], ["As", -1.4, -1.4, -1.39], ["As", 1.39, -1.4, 1.4], ["As", 1.42, 1.41, -1.42], ["Ga", -0.01, 2.82, 2.84], ["Ga", -2.84, 2.82, 0.01], ["Ga", -2.84, -0.01, -2.83], ["Ga", 2.83, -0.01, 2.84], ["Ga", -0.01, -2.84, -2.83], ["Ga", 2.83, -2.85, 0.01], ["Ga", 0.0, -2.84, 2.84], ["Ga", -2.84, -2.84, 0.0], ["Ga", 0.0, 2.84, -2.84], ["Ga", -2.84, 0.0, 2.84], ["Ga", 2.84, 2.84, 0.0], ["Ga", 2.84, 0.0, -2.84]]}}}, "notes": {"on all the methods": ["Charges from +3 to −3 were calculated, in a supercell of 64 atoms whose images lie 11.3 Å apart. There, at one mean-value k-point, away from Γ, VASP relaxed 78 defect structures with PBEsol, and then, with r²SCAN, the best at each charge that the defect held. A relaxation stops, often at its first step in the second functional, once it is predicted to gain under 4 meV more in the first or 8 meV in the second (16 after its first step), and that gain is counted. One that runs out of steps may have up to 50 meV left. The size correction (after Kumagai and Oba) uses a static permittivity of 13.1. Of the structures in PBEsol, 16 began from random distortions on the reported site, at charges of +2, +1, 0 and −1. Where PBEsol left other forms near the best there, the lowest few were relaxed in r²SCAN too. That stage found no clearly lower state that is counted. At the end the best structure on the reported site was also tried with the net moment that a hybrid had found in a first pass: 3 μB at 0. That one was relaxed in r²SCAN in the first supercell and, if it was sound there, in the larger one, which decides. At 0 it gave no clearly lower state that is counted in r²SCAN. Each of two sites of Ga had its own search through the charges. The numbers here are for the site Ga1, on which the defect costs least in r²SCAN, to within 0.05 eV, at a charge of 0.", "The levels on the other site are only for information, and are from r²SCAN's energies in the first supercell, counted from HSE06's valence-band top.", "Only the nearest neighbours are listed, so longer bonds may be left out.", "An element's sites are numbered in the order in which the structure lists them.", "Every value leaves out spin–orbit coupling, which in r²SCAN narrows the host's gap by 0.10 eV (10%). It is strong in the 5d shell of W, so any level or spin that involves that shell is less sure.", "The host was relaxed with its symmetry kept. On a coarser k-mesh that both codes took, VASP's gap with the supercell's PAW files differs from our DFT code's in HSE06 by −0.015 eV (−1.0%), and in DD-RSH-CAM by −0.066 eV (−3.8%). The conduction-band bottom is set by our DFT code's gap, so depths below it from VASP's cells would change by as much against VASP's own.", "DD-RSH-CAM's share of exact exchange comes from the electronic permittivity in r²SCAN, and wasn't made self-consistent. Fitted to the screening in the random-phase approximation on r²SCAN's bands, its inverse range is 1.20 Å⁻¹.", "The search can still miss a lower structure. In 91 settled defects of a random sample, twelve further random starting structures at each charge that they held lowered the least energy at some Fermi level by over 0.1 eV in 11, in r²SCAN's first supercell. The median of those falls was 0.4 eV (17% of the gap), and the largest 1.9 eV. Counting unstable charges too, 27 of 424 states fell by over 0.1 eV. This record's values include no such further random structures.", "To scale any error here, 0.1 eV is 6.7% of this crystal's gap in HSE06. The tests and other runs of ours that the methods' notes cite mostly used earlier builds of the programs."], "on r²SCAN": ["Aligned by the mean electrostatic potential, HSE06's valence-band top lies 0.17 eV below r²SCAN's, and its conduction-band bottom 0.25 eV above r²SCAN's, whose gap is 1.06 eV with the supercell's settings. Unless it is said below, a deep level stays put while those edges move, so its depth changes by that edge's shift.", "With r²SCAN, VASP also relaxed the states that are stable or nearly so in a larger supercell, of 128 atoms whose images lie 16.0 Å apart, and corrected them likewise. That changed their energies by +0.03 eV at +1, +0.01 eV at 0 and +0.02 eV at −1. In that cell they and the perfect crystal were last relaxed with four k-points in place of one, which by itself changed their energies by up to 0.04 eV. One more state was run in that cell, but at a charge of +2, a carrier that was held in the first cell didn't stay localised there by our test, which can be too strict, so its energy is less sure. The results include those changes, while the structures and the relaxation that follows a capture are the first cell's. Any other charge takes the change of the nearest one that was repeated. Counting from the valence-band top, the first cell alone gave (+1/0) at 0.97 eV; (0/−1) at 1.29 eV.", "At a charge of +1, with two unpaired electrons and 80% of the atoms' spin on one W, it has 4 As at 2.46 Å, where Ga had 4 As at 2.46 Å. At a charge of 0, with one unpaired electron and 76% of the atoms' spin on one W, it has 4 As at 2.45 Å, where Ga had 4 As at 2.46 Å. At a charge of −1, it has 4 As at 2.42 to 2.45 Å, where Ga had 4 As at 2.46 Å.", "These energies put the crystal 2 meV per atom above its competing phases of other formulas, which is within the functional's error, so it is taken as level with them, which narrows the chemical potentials' range or fixes them.", "At a charge of 0 the defect can capture a hole from the valence-band top, which frees 0.95 eV. The atoms then move, by 1.1 amu^½ Å in mass-weighted distance, and give 0.05 eV to phonons, so the emission peaks at 0.89 eV. They relax too little within the cell for the phonons' energy to be told from noise, but by a classical estimate the band is 0.12 eV wide at half its height at 300 K. As it came, that energy is 26 meV, for a Huang–Rhys factor of 2.1, which is only for information. The two states' parabolas cross 3.8 eV up, which is the classical barrier to capture without light. Any error in HSE06's gap passes into these energies. This isn't the light of a transition within W's own d or f shells, which wasn't calculated. With so little relaxation the barrier can't be told from noise either. In our tests of an earlier version of this method in GaN, emission peaks were 0.15 to 0.9 eV too low, or 4 to 26% of its gap.", "Where W has a partly filled d or f shell, its levels are less sure, since r²SCAN misplaces such a shell. The spin isn't settled, since in the first supercell, with three unpaired electrons the charge of 0 lies only about 0.01 eV higher than with one.", "With the Fermi level at the valence-band top, the formation energy is 8.45 eV at a charge of −3. By these runs that charge is never stable, and in a larger cell the defect may not keep it.", "At a charge of −2, where it isn't stable, the last carriers may be the band's own, which only so small a cell holds near the defect. The level (0/−1) lies inside r²SCAN's own conduction band, and would leave the gap if it moved with that edge to HSE06's.", "The chemical potentials rest on energies at 0 K in r²SCAN, by our DFT code, of the elements, the host and any competing phases, each relaxed within its symmetry and searched for lower magnetic states in small cells. Those phases were picked from lists of known and predicted crystals by earlier calculations and learned potentials' estimates, so one may have been missed. Unmeasured cells that seem to be only the host with a little of the guest weren't counted."], "on HSE06": ["Our DFT code then relaxed the perfect cell and nine of the defect's structures in HSE06, on the same lattice. The perfect cell's atoms hardly moved. The valence-band top and the gap of 1.48 eV are HSE06's by our DFT code for the crystal's own cell, whose atoms were relaxed likewise, but on a k-mesh and with its symmetry kept. That hardly changed the gap.", "At each structure's end our DFT code searched for a lower electronic state, with the net spin free. The atoms were held in that search, so it can miss a state that is lower only once they have moved. For the states that count it found none more than 0.03 eV lower.", "With r²SCAN, VASP also relaxed the states that are stable or nearly so in a larger supercell, of 128 atoms whose images lie 16.0 Å apart, and corrected them likewise. That changed their energies by +0.03 eV at +1, +0.01 eV at 0 and +0.02 eV at −1. In that cell they and the perfect crystal were last relaxed with four k-points in place of one, which by itself changed their energies by up to 0.04 eV. One more state was run in that cell, but at a charge of +2, a carrier that was held in the first cell didn't stay localised there by our test, which can be too strict, so its energy is less sure. HSE06 wasn't run in that cell, and its energies at those charges are given the same changes. Any other charge takes the change of the nearest one that was repeated.", "As the Fermi level rises through the gap, the defect's charge goes from +1 to 0, then −1. (+1/0) lies 0.96 eV above the valence-band top and 0.52 eV below the conduction-band bottom. (0/−1) lies 1.39 eV above the valence-band top and 0.09 eV below the conduction-band bottom.", "Counting from the valence-band top, the study from r²SCAN's energies, in the same gap, has (+1/0) at 0.95 eV; (0/−1) at 1.30 eV.", "At a charge of +1, with two unpaired electrons and 77% of the atoms' spin on one W, it has 4 As at 2.46 Å, where Ga had 4 As at 2.46 Å. At a charge of 0, with one unpaired electron and 75% of the atoms' spin on one W, it has 4 As at 2.45 Å, where Ga had 4 As at 2.46 Å. At a charge of −1, it has 4 As at 2.42 Å, where Ga had 4 As at 2.46 Å.", "The defect's own relaxation in HSE06 gained 0.01 eV at +3, 0.01 eV at +2, 0.00 eV at +1, 0.02 eV at 0, 0.01 eV at −1, 0.01 eV at −2 and 0.02 eV at −3.", "At a charge of 0 the defect can capture a hole from the valence-band top, which frees 0.96 eV. The atoms then move, by 1.2 amu^½ Å in mass-weighted distance, and give 0.07 eV to phonons, so the emission peaks at 0.89 eV. They relax too little within the cell for the phonons' energy to be told from noise, but by a classical estimate the band is 0.14 eV wide at half its height at 300 K. As it came, that energy is 25 meV, for a Huang–Rhys factor of 2.9, which is only for information. The two states' parabolas cross 2.8 eV up, which is the classical barrier to capture without light. Any error in HSE06's gap passes into these energies. This isn't the light of a transition within W's own d or f shells, which wasn't calculated. With so little relaxation the barrier can't be told from noise either. This hybrid's light, as it's calculated here, wasn't checked against measurement.", "Where W has a partly filled d or f shell, its levels are less sure, since its starting structures and spins come from semilocal functionals, and a hybrid too can misplace such a shell.", "The level (0/−1) lies so near the conduction-band bottom that the charge −1 may not be stable."], "on DD-RSH-CAM": ["Our DFT code then relaxed the perfect cell and nine of the defect's structures in DD-RSH-CAM, on the same lattice. The perfect cell's atoms moved by up to 0.01 Å, which gained 0.00 eV, and the defect's structures were given the same moves beforehand. The valence-band top and the gap of 1.71 eV are DD-RSH-CAM's by our DFT code for the crystal's own cell, whose atoms were relaxed likewise, but on a k-mesh and with its symmetry kept. That hardly changed the gap. DD-RSH-CAM's share of exact exchange falls from 100% at short range to 9% at long range, which is the inverse of the crystal's electronic permittivity, and is half way between at 0.4 Å.", "At each structure's end our DFT code searched for a lower electronic state, with the net spin free. The atoms were held in that search, so it can miss a state that is lower only once they have moved. For the states that count it found none more than 0.03 eV lower.", "With r²SCAN, VASP also relaxed the states that are stable or nearly so in a larger supercell, of 128 atoms whose images lie 16.0 Å apart, and corrected them likewise. That changed their energies by +0.03 eV at +1, +0.01 eV at 0 and +0.02 eV at −1. In that cell they and the perfect crystal were last relaxed with four k-points in place of one, which by itself changed their energies by up to 0.04 eV. One more state was run in that cell, but at a charge of +2, a carrier that was held in the first cell didn't stay localised there by our test, which can be too strict, so its energy is less sure. DD-RSH-CAM wasn't run in that cell, and its energies at those charges are given the same changes. Any other charge takes the change of the nearest one that was repeated.", "As the Fermi level rises through the gap, the defect's charge goes from +1 to 0, then −1. (+1/0) lies 1.04 eV above the valence-band top and 0.67 eV below the conduction-band bottom. (0/−1) lies 1.42 eV above the valence-band top and 0.29 eV below the conduction-band bottom.", "Counting from the valence-band top, the study from r²SCAN's energies, in HSE06's gap of 1.5 eV, has (+1/0) at 0.95 eV; (0/−1) at 1.30 eV. That puts (+1/0) 0.54 eV and (0/−1) 0.19 eV below HSE06's conduction-band bottom.", "At a charge of +1, with two unpaired electrons and 78% of the atoms' spin on one W, it has 4 As at 2.45 Å, where Ga had 4 As at 2.46 Å. At a charge of 0, with one unpaired electron and 76% of the atoms' spin on one W, it has 4 As at 2.44 Å, where Ga had 4 As at 2.46 Å. At a charge of −1, it has 4 As at 2.41 to 2.44 Å, where Ga had 4 As at 2.46 Å.", "The defect's own relaxation in DD-RSH-CAM gained 0.01 eV at +3, 0.01 eV at +2, 0.00 eV at +1, 0.01 eV at 0, 0.01 eV at −1, 0.02 eV at −2 and 0.04 eV at −3.", "At a charge of 0 the defect can capture a hole from the valence-band top, which frees 1.04 eV. The atoms then move, by 1.3 amu^½ Å in mass-weighted distance, and give 0.09 eV to phonons, so the emission peaks at 0.95 eV. They relax too little within the cell for the phonons' energy to be told from noise, but by a classical estimate the band is 0.16 eV wide at half its height at 300 K. As it came, that energy is 24 meV, for a Huang–Rhys factor of 3.7, which is only for information. The two states' parabolas cross 2.6 eV up, which is the classical barrier to capture without light. Any error in DD-RSH-CAM's gap passes into these energies. This isn't the light of a transition within W's own d or f shells, which wasn't calculated. With so little relaxation the barrier can't be told from noise either. This hybrid's light, as it's calculated here, wasn't checked against measurement.", "Where W has a partly filled d or f shell, its levels are less sure, since its starting structures and spins come from semilocal functionals, and a hybrid too can misplace such a shell."]}, "run_times": ["HSE06 single point, with a search for lower states, in our DFT code, 2 runs (64 atoms): 312 to 681 s each on 8 vCPUs (AMD EPYC, Intel Xeon).", "HSE06 relaxation, with a search for lower states, in our DFT code, 10 runs (64 atoms): 155 to 3,151 s each on 8 vCPUs (AMD EPYC, Intel Xeon).", "HSE06 band edges of the host in our DFT code, 2 runs (16 atoms): 21 to 26 s each on 16 vCPUs (AMD EPYC).", "HSE06 relaxation of the host's own cell in our DFT code (16 atoms): 37 s on 16 vCPUs (Intel Xeon).", "DD-RSH-CAM single point, with a search for lower states, in our DFT code, 2 runs (64 atoms): 971 to 1,514 s each on 8 vCPUs (Intel Xeon).", "DD-RSH-CAM relaxation, with a search for lower states, in our DFT code, 10 runs (64 atoms): 645 to 4,177 s each on 8 vCPUs (AMD EPYC, Intel Xeon).", "DD-RSH-CAM band edges of the host in our DFT code, 2 runs (16 atoms): 25 to 32 s each on 16 vCPUs (AMD EPYC).", "DD-RSH-CAM relaxation of the host's own cell in our DFT code (16 atoms): 61 s on 8 vCPUs (AMD EPYC).", "HSE06 single point of a reference in our DFT code, 2 runs (1 to 4 atoms): 14 to 31 s each on 8 vCPUs (AMD EPYC).", "r²SCAN single point, with a search for lower states, in our DFT code, 4 runs (64 atoms): 52 to 1,037 s each on 8 vCPUs (AMD EPYC, Intel Xeon).", "r²SCAN single point of a reference in our DFT code, 2 runs (1 to 4 atoms): 4 s each on 8 vCPUs (AMD EPYC).", "G₀W₀ of the host in our DFT code (16 atoms): 36 s on 16 vCPUs (Intel Xeon).", "G₀W₀ of a doped supercell in our DFT code (64 atoms): 68 s on 16 vCPUs (AMD EPYC)."]}